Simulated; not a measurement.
{"formula": "YMgNi10", "space_group": "Pmmm", "property": "plasma frequency and Fermi velocity", "method": {"name": "r²SCAN", "program": "The DFT code and BoltzTraP2 26.3.1", "known_error": "In our tests on 28 metals, its plasma frequencies missed the measured ones by 13% in the median and were mostly too high, most of all in the magnets Fe and FeSn, at 1.7 and 2.6 times the measured."}, "notes": ["BoltzTraP2 interpolated the bands from 4046 irreducible k-points. The sums over the Fermi surface are at 300 K, without spin–orbit coupling. The plasma frequency is Drude's, unscreened. All electrons are taken to have one mean free path λ, which isn't calculated. Correlations that make electrons heavier are left out.", "These are the figures of the magnetic order that is given, and can change much with that order.", "The remaining notes are on the crystal's structure and ground state.", "r²SCAN can give a metal moments that are too large, or that the real one lacks, and can choose the wrong order."], "structure": {"cell": {"a": 3.926, "b": 4.759, "c": 8.252}, "sites": [["Y", "1a", 0, 0, 0], ["Mg", "1g", 0, 0.5, 0.5], ["Ni", "1d", 0.5, 0, 0.5], ["Ni", "1f", 0.5, 0.5, 0], ["Ni", "2q", 0, 0, 0.3412], ["Ni", "2r", 0, 0.5, 0.1774], ["Ni", "4v", 0.5, 0.2509, 0.253]], "relaxed_in": "r²SCAN", "starting_structure": "a calculated one from the Alexandria database"}, "values": {"plasma_frequency_eV": 4.1, "rms_fermi_velocity_1e5_m_per_s": 3.22, "resistivity_times_mean_free_path_1e-16_ohm_m2": 11.2, "lowest_plasma_frequency_eV": 3.83, "highest_plasma_frequency_eV": 4.33, "resistivity_times_mean_free_path_along_best_axis_1e-16_ohm_m2": 9.1, "resistivity_times_mean_free_path_along_worst_axis_1e-16_ohm_m2": 13.6, "spin_polarisation_of_current_percent": 18}, "ground_state": {"method": "r²SCAN", "program": "dft", "energy_above_hull_meV_per_atom": 55, "magnetic_order": "ferromagnetic"}, "notes_on_the_results": {"notes": ["The plasma frequency is 4.33 eV along a, 4.14 along b and 3.83 along c, with a root mean square of 4.10.", "The resistivity times λ is 9.10 × 10⁻¹⁶ Ω m² along a, 11.7 along b and 13.6 along c, with a harmonic mean of 11.2.", "The mean plasma frequency is 3.15 eV for the majority spin and 2.63 eV for the minority spin, which add in squares. In these sums the two spins have 0.17 and 0.63 states per eV and atom, with root-mean-square velocities of 5.42 and 2.32 × 10⁵ m/s. With one relaxation time, the current's spin polarisation is 18%, in favour of the majority spin."]}, "run_times": {"this_property": ["r²SCAN single point with band energies, 23 runs (12 atoms, 576 k-points, spin-polarised): from 26 s (bands at 375 k-points) to 97 s (bands at 320 k-points) on 16 vCPUs (Intel Xeon), summing to 17 min.", "BoltzTraP2, band interpolation and Boltzmann transport, 4 runs (12 atoms, 23 bands): from 8 s (92 irreducible k-points) to 17 s (1,500 irreducible k-points) on 4 vCPUs (AMD EPYC), summing to 44 s.", "BoltzTraP2, band interpolation and Boltzmann transport (12 atoms, 23 bands, 4,046 irreducible k-points): 54 s on 32 vCPUs (AMD EPYC).", "Together these used 5.0 vCPU-hours."]}}